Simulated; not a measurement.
{"formula": "Mg5Zn6", "space_group": "Cmmm", "property": "plasma frequency and Fermi velocity", "method": {"name": "r²SCAN", "program": "The DFT code and BoltzTraP2 26.3.1", "known_error": "In our tests on 28 metals, its plasma frequencies missed the measured ones by 13% in the median and were mostly too high, most of all in the magnets Fe and FeSn, at 1.7 and 2.6 times the measured."}, "notes": ["BoltzTraP2 interpolated the bands from 3565 irreducible k-points. The sums over the Fermi surface are at 300 K, without spin–orbit coupling. The plasma frequency is Drude's, unscreened. All electrons are taken to have one mean free path λ, which isn't calculated. Correlations that make electrons heavier are left out."], "structure": {"cell": {"a": 4.338, "b": 28.364, "c": 3.113}, "sites": [["Mg", "2a", 0, 0, 0], ["Mg", "4i", 0, 0.373, 0], ["Mg", "4j", 0, 0.1897, 0.5], ["Zn", "4i", 0, 0.2742, 0], ["Zn", "4j", 0, 0.0896, 0.5], ["Zn", "4j", 0, 0.4565, 0.5]], "relaxed_in": "r²SCAN", "starting_structure": "a calculated one from the Alexandria database"}, "values": {"plasma_frequency_eV": 6.55, "rms_fermi_velocity_1e5_m_per_s": 10.5, "resistivity_times_mean_free_path_1e-16_ohm_m2": 12.7, "lowest_plasma_frequency_eV": 5.46, "highest_plasma_frequency_eV": 7.17, "resistivity_times_mean_free_path_along_best_axis_1e-16_ohm_m2": 10.6, "resistivity_times_mean_free_path_along_worst_axis_1e-16_ohm_m2": 17.5}, "ground_state": {"method": "r²SCAN", "program": "dft", "energy_above_hull_meV_per_atom": 39, "magnetic_order": "none"}, "notes_on_the_results": {"notes": ["The plasma frequency is 7.17 eV along a, 6.89 along c and 5.46 along b, with a root mean square of 6.55. On their own k-mesh, these sums have 0.26 states per eV and atom at the Fermi level.", "The resistivity times λ is 10.6 × 10⁻¹⁶ Ω m² along a, 11.8 along c and 17.5 along b, with a harmonic mean of 12.7."]}, "run_times": {"this_property": ["r²SCAN single point with band energies, 14 runs (11 atoms, 216 k-points): from 9 s (bands at 90 k-points) to 20 s (bands at 713 k-points) on 16 vCPUs (AMD EPYC), summing to 3.6 min.", "BoltzTraP2, band interpolation and Boltzmann transport, 4 runs (11 atoms): from 17 s (11 bands, 504 irreducible k-points) to 28 s (11 bands, 1,308 irreducible k-points) on 4 vCPUs (AMD EPYC), summing to 83 s.", "BoltzTraP2, band interpolation and Boltzmann transport (11 atoms, 11 bands, 3,565 irreducible k-points): 56 s on 32 vCPUs (AMD EPYC).", "Together these used 94 vCPU-minutes."]}}